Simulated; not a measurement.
{"material": "TaIr₃ on c-BN(001)", "family": "contacts to nitride semiconductors", "design": {"semiconductor": "c-BN", "face": "(001)", "contact": "TaIr3"}, "name": "TaIr₃ on c-BN(001)", "semiconductor": "c-BN", "semiconductor_face": "(001)", "contact": "TaIr3", "contact_structure": "relaxed from COD 1538001", "contact_space_group": "Pm-3m", "spin": "none, so any magnetic order is left out", "terminating_element": null, "segregated_element": null, "method": "Periodic cells of alternating semiconductor and contact, each with two interfaces and its own orientation of the contact, which takes the strain. The learned potential PET-MAD chose each cell's endings and arrangement. Our DFT code then relaxed all but the semiconductor's middle in r²SCAN (PAW, 480 eV). A barrier joins r²SCAN's Fermi level to the bulk's HSE06 band edges through the electrostatic potential in that middle, with spin–orbit coupling in the valence edge. It and the interface energy are means of the cell's two interfaces. The interface energy is against the bulk semiconductor and the strained contact, whose strain energy is the learned potential's, at the chemical potentials given, which are in the middle of any range that is left free, and against the pure element for any added atoms. That with no reservoir has each cell at the potentials that favour it least, of those that the two crystals allow. A relaxation has settled once its forces are under 0.12 eV/Å and the next step promises under 0.03 eV, or once they are under 0.35 eV/Å and two steps have gained under 0.03 eV.", "check_against_measurements": {"summary": "This method failed its comparison with measurements on such contacts. Against published electron barriers of 13 contacts on GaN and AlN, it was 1.16 eV off (root mean square), though studies of n-type and p-type layers differ by more than that among themselves. Within one study, the difference between two contacts was 1.00 eV off, which is worse than the 0.42 eV of predicting none. AlGaN₂, BN, most compounds and interface energies are unchecked. That comparison came before the search was made to favour stoichiometric faces, and a rerun of most of its cases was still worse than predicting none. The calculated gaps of GaN and AlN are 3.15 and 5.61 eV, against a measured 3.43 (Liu et al., MRS Proceedings) and 6.02 (Physical Review B 82, 075208, 2010). So these values are this method's, and aren't known to be a real contact's.", "properties": {}}, "notes": ["with one cell, the barrier is that of the arrangement found, and another search could give a different one", "every interface is clean and at 0 K; the search lets the outer 3 to 4 Å of each crystal mix, which for a reactive metal can take up most or all of the contact, as that may be only 11 Å thick", "the search is short and can miss the lowest arrangement, and the barriers have no image lowering or band bending", "the k-mesh is shifted to leave out the zone's centre, so states at a band's very edge aren't sampled; a negative barrier means that the Fermi level lies in the band, and its size is rough", "VASP supplied the band edges' small steps from the k-mesh to the true extrema, and the spin–orbit shift", "in choosing the cells, any more or less N than a stoichiometric face has was priced at whichever end of the semiconductor's range of chemical potentials favours it least"], "electron_barrier_eV": 3.56, "hole_barrier_eV": 2.22, "hse06_band_gap_eV": 5.78, "interface_energy_J_per_m2": 4.47, "interface_energy_with_no_reservoir_J_per_m2": 5.28, "values_are": "means over the cells", "cells_without_a_result": 0, "barrier_standard_error_eV": 0.27, "barrier_standard_error_is": "from the 0.27 eV by which such a contact's cells usually scatter", "chemical_potentials_against_the_elements_eV": {"B": -1.32, "N": -1.32, "Ta": -1.5, "Ir": -0.5}, "cells": [{"contact_face": "(100)", "contact_strains_percent": [3.6, 3.6], "area_angstrom2": 32.6, "formula": "B50Ir20N51Ta8", "electron_barrier_eV": 3.56, "hole_barrier_eV": 2.22, "interface_energy_J_per_m2": 4.47, "k_mesh": [6, 6, 1], "largest_force_eV_per_angstrom": 0.32, "relaxation_settled": true, "thickest_mixed_layer_angstrom": 0.0, "contact_atoms": 28, "contact_atoms_over_3.6_angstrom_from_the_semiconductors": 16, "structure_from_the_learned_potential": {"lattice_angstrom": [[2.555, 5.11, 0.0], [-5.11, 2.555, 0.0], [1.284, 2.565, 32.105]], "species": ["Ir", "Ir", "Ir", "Ir", "Ta", "Ta", "Ir", "Ir", "N", "N", "N", "B", "B", "B", "B", "B", "N", "N", "N", "N", "N", "B", "B", "B", "B", "B", "N", "N", "N", "N", "N", "B", "B", "B", "B", "B", "N", "N", "N", "N", "N", "B", "B", "B", "B", "B", "N", "N", "N", "N", "N", "B", "B", "B", "B", "B", "N", "N", "N", "N", "N", "B", "B", "B", "B", "B", "N", "N", "N", "N", "N", "B", "B", "B", "B", "B", "N", "N", "N", "N", "N", "B", "B", "B", "B", "B", "N", "N", "N", "N", "N", "B", "B", "B", "B", "B", "N", "N", "N", "N", "N", "B", "B", "B", "B", "B", "N", "N", "N", "Ir", "Ir", "Ta", "Ta", "Ir", "Ir", "Ir", "Ir", "Ta", "Ta", "Ir", "Ir", "Ir", "Ir", "Ir", "Ir", "Ta", "Ta", "Ir", "Ir"], "cartesian_positions_angstrom": [[-2.558, 6.391, -13.366], [-1.282, 2.566, -13.192], [-3.838, 3.845, -13.059], [-0.003, 5.12, -13.067], [2.002, 5.344, -11.311], [-1.995, 4.893, -11.3], [0.062, 3.277, -10.86], [-2.62, 1.836, -10.854], [-2.57, 6.393, -9.918], [-2.602, 3.681, -9.798], [0.043, 1.436, -9.798], [-1.321, 6.429, -9.038], [1.307, 3.8, -9.031], [-1.244, 1.339, -9.027], [-1.317, 3.781, -9.023], [-3.836, 3.836, -8.96], [1.244, 5.116, -8.165], [-1.255, 5.116, -8.161], [-1.279, 2.559, -8.08], [-3.854, 2.552, -8.078], [-3.817, 5.119, -8.079], [-0.003, 5.116, -7.242], [2.538, 5.107, -7.211], [-2.547, 5.12, -7.208], [-2.565, 2.558, -7.198], [0.008, 2.559, -7.195], [-0.0, 3.842, -6.317], [-2.553, 3.841, -6.312], [-2.561, 1.279, -6.317], [-0.009, 1.273, -6.315], [-2.558, 6.392, -6.313], [-3.836, 3.835, -5.41], [-1.281, 6.388, -5.407], [1.275, 3.836, -5.408], [-1.276, 3.837, -5.409], [-1.282, 1.274, -5.411], [1.271, 2.558, -4.513], [-1.275, 5.112, -4.509], [-3.833, 2.557, -4.51], [-1.279, 2.554, -4.514], [1.275, 5.112, -4.507], [-0.001, 5.11, -3.602], [-2.554, 2.556, -3.606], [-2.556, 5.11, -3.61], [-0.002, 0.001, -3.604], [-0.002, 2.554, -3.606], [0.0, 6.387, -2.71], [-2.555, 3.832, -2.71], [-2.555, 6.387, -2.71], [0.0, 1.278, -2.71], [0.0, 3.832, -2.71], [1.278, 3.832, -1.807], [-1.278, 1.278, -1.807], [-1.278, 3.832, -1.807], [-1.278, 6.387, -1.807], [-3.832, 3.832, -1.807], [1.278, 5.11, -0.903], [-1.278, 2.555, -0.903], [-1.278, 5.11, -0.903], [-3.832, 2.555, -0.903], [-3.832, 5.11, -0.903], [-2.555, 5.11, 0.0], [0.0, 0.0, 0.0], [0.0, 2.555, 0.0], [0.0, 5.11, 0.0], [-2.555, 2.555, 0.0], [-2.555, 6.387, 0.903], [0.0, 1.278, 0.903], [0.0, 3.832, 0.903], [0.0, 6.387, 0.903], [-2.555, 3.832, 0.903], [-1.278, 3.832, 1.807], [-1.278, 6.387, 1.807], [-3.832, 3.832, 1.807], [1.278, 3.832, 1.807], [-1.278, 1.278, 1.807], [-1.278, 5.11, 2.71], [-3.832, 2.555, 2.71], [-3.832, 5.11, 2.71], [1.278, 5.11, 2.71], [-1.278, 2.555, 2.71], [0.003, 2.559, 3.609], [0.0, 5.112, 3.608], [-2.557, 2.559, 3.608], [-2.556, 5.112, 3.608], [0.003, 0.007, 3.61], [-2.553, 6.391, 4.511], [-2.556, 1.283, 4.51], [0.009, 3.832, 4.51], [-2.558, 3.835, 4.512], [0.011, 1.283, 4.513], [-1.276, 3.841, 5.389], [-1.268, 1.273, 5.391], [-1.278, 6.403, 5.404], [1.285, 3.821, 5.406], [-3.828, 3.836, 5.438], [-1.286, 5.13, 6.278], [1.29, 5.091, 6.281], [-1.274, 2.557, 6.283], [-3.828, 2.585, 6.363], [-3.832, 5.085, 6.366], [0.002, 5.117, 7.158], [-2.496, 2.526, 7.23], [-0.054, 2.595, 7.231], [-2.518, 5.142, 7.238], [2.524, 5.078, 7.247], [-2.398, 1.237, 8.002], [-0.153, 3.886, 8.0], [-2.55, 6.381, 8.126], [-0.542, 1.231, 9.048], [-2.003, 3.894, 9.054], [-3.598, 1.82, 9.52], [1.048, 3.32, 9.526], [-3.829, 3.847, 11.252], [0.004, 5.121, 11.294], [-1.278, 2.567, 11.399], [-2.55, 6.403, 11.585], [0.538, 3.133, 13.261], [-3.09, 2.008, 13.266], [-0.651, 0.68, 13.239], [-1.9, 4.456, 13.239], [0.004, 5.124, 15.124], [-3.829, 3.848, 15.174], [-2.555, 6.404, 15.132], [-1.274, 2.574, 15.201], [0.649, 3.333, 17.058], [-3.199, 1.811, 17.052], [-0.659, 0.637, 17.078], [-1.892, 4.502, 17.079]]}, "structure_relaxed_in_r2scan": {"lattice_angstrom": [[2.555, 5.11, 0.0], [-5.11, 2.555, 0.0], [1.256, 2.573, 32.011]], "species": ["Ir", "Ir", "Ir", "Ir", "Ta", "Ta", "Ir", "Ir", "N", "N", "N", "B", "B", "B", "B", "B", "N", "N", "N", "N", "N", "B", "B", "B", "B", "B", "N", "N", "N", "N", "N", "B", "B", "B", "B", "B", "N", "N", "N", "N", "N", "B", "B", "B", "B", "B", "N", "N", "N", "N", "N", "B", "B", "B", "B", "B", "N", "N", "N", "N", "N", "B", "B", "B", "B", "B", "N", "N", "N", "N", "N", "B", "B", "B", "B", "B", "N", "N", "N", "N", "N", "B", "B", "B", "B", "B", "N", "N", "N", "N", "N", "B", "B", "B", "B", "B", "N", "N", "N", "N", "N", "B", "B", "B", "B", "B", "N", "N", "N", "Ir", "Ir", "Ta", "Ta", "Ir", "Ir", "Ir", "Ir", "Ta", "Ta", "Ir", "Ir", "Ir", "Ir", "Ir", "Ir", "Ta", "Ta", "Ir", "Ir"], "cartesian_positions_angstrom": [[-2.537, 6.388, -13.352], [-1.264, 2.562, -13.19], [-3.817, 3.836, -13.039], [0.018, 5.113, -13.043], [2.01, 5.337, -11.323], [-1.97, 4.888, -11.315], [0.107, 3.238, -10.918], [-2.627, 1.862, -10.906], [-2.57, 6.384, -9.925], [-2.59, 3.683, -9.814], [0.048, 1.427, -9.812], [-1.31, 6.425, -9.048], [1.316, 3.796, -9.025], [-1.241, 1.337, -9.033], [-1.307, 3.77, -9.03], [-3.828, 3.833, -8.978], [1.242, 5.113, -8.173], [-1.255, 5.106, -8.178], [-1.274, 2.554, -8.091], [-3.856, 2.546, -8.097], [-3.811, 5.118, -8.087], [-0.006, 5.113, -7.25], [2.539, 5.104, -7.225], [-2.542, 5.119, -7.213], [-2.564, 2.553, -7.212], [0.009, 2.554, -7.202], [0.005, 3.839, -6.321], [-2.552, 3.833, -6.319], [-2.551, 1.276, -6.321], [-0.002, 1.27, -6.318], [-2.556, 6.395, -6.315], [-3.832, 3.832, -5.416], [-1.274, 6.384, -5.418], [1.277, 3.829, -5.41], [-1.274, 3.836, -5.421], [-1.276, 1.28, -5.414], [1.278, 2.549, -4.509], [-1.275, 5.107, -4.514], [-3.834, 2.554, -4.517], [-1.282, 2.561, -4.514], [1.278, 5.112, -4.515], [0.002, 5.11, -3.611], [-2.559, 2.555, -3.612], [-2.551, 5.111, -3.61], [-0.001, -0.001, -3.611], [-0.004, 2.555, -3.613], [0.0, 6.387, -2.71], [-2.555, 3.832, -2.71], [-2.555, 6.387, -2.71], [0.0, 1.278, -2.71], [0.0, 3.832, -2.71], [1.278, 3.832, -1.807], [-1.278, 1.278, -1.807], [-1.278, 3.832, -1.807], [-1.278, 6.387, -1.807], [-3.832, 3.832, -1.807], [1.278, 5.11, -0.903], [-1.278, 2.555, -0.903], [-1.278, 5.11, -0.903], [-3.832, 2.555, -0.903], [-3.832, 5.11, -0.903], [-2.555, 5.11, 0.0], [0.0, 0.0, 0.0], [0.0, 2.555, 0.0], [0.0, 5.11, 0.0], [-2.555, 2.555, 0.0], [-2.555, 6.387, 0.903], [0.0, 1.278, 0.903], [0.0, 3.832, 0.903], [0.0, 6.387, 0.903], [-2.555, 3.832, 0.903], [-1.278, 3.832, 1.807], [-1.278, 6.387, 1.807], [-3.832, 3.832, 1.807], [1.278, 3.832, 1.807], [-1.278, 1.278, 1.807], [-1.278, 5.11, 2.71], [-3.832, 2.555, 2.71], [-3.832, 5.11, 2.71], [1.278, 5.11, 2.71], [-1.278, 2.555, 2.71], [0.003, 2.555, 3.612], [0.0, 5.112, 3.61], [-2.558, 2.56, 3.611], [-2.555, 5.112, 3.614], [-0.0, 0.001, 3.613], [-2.557, 6.39, 4.516], [-2.561, 1.284, 4.513], [0.003, 3.831, 4.513], [-2.563, 3.834, 4.518], [0.004, 1.278, 4.517], [-1.279, 3.84, 5.401], [-1.277, 1.27, 5.402], [-1.286, 6.399, 5.417], [1.282, 3.823, 5.417], [-3.836, 3.831, 5.447], [-1.284, 5.128, 6.289], [1.288, 5.09, 6.293], [-1.278, 2.556, 6.289], [-3.832, 2.582, 6.375], [-3.837, 5.082, 6.368], [0.002, 5.117, 7.174], [-2.496, 2.528, 7.226], [-0.06, 2.59, 7.232], [-2.521, 5.144, 7.217], [2.517, 5.074, 7.251], [-2.403, 1.244, 8.009], [-0.153, 3.882, 8.007], [-2.551, 6.358, 8.126], [-0.579, 1.212, 9.092], [-1.963, 3.946, 9.112], [-3.602, 1.856, 9.515], [1.037, 3.309, 9.528], [-3.839, 3.858, 11.235], [-0.007, 5.132, 11.239], [-1.289, 2.573, 11.387], [-2.557, 6.412, 11.551], [0.534, 3.13, 13.215], [-3.103, 2.024, 13.22], [-0.652, 0.689, 13.203], [-1.916, 4.466, 13.205], [-0.005, 5.131, 15.059], [-3.839, 3.854, 15.127], [-2.561, 6.408, 15.083], [-1.283, 2.577, 15.143], [0.612, 3.341, 16.998], [-3.178, 1.813, 16.994], [-0.664, 0.65, 17.001], [-1.9, 4.503, 17.002]]}}], "notes_on_the_results": {"notes": ["the search could add or remove atoms at the chemical potentials given, as if from a reservoir, and the interface energy includes what that gained; had the two crystals been their only source, with pure elements left over, the same cells would give 5.28 J/m², or less if those elements reacted in turn"]}, "run_times": ["structure search with the learned potential PET-MAD (129 atoms): 692 s on 16 vCPUs (Intel Xeon).", "r²SCAN relaxation in our DFT code (129 atoms): 125 s on 16 vCPUs (AMD EPYC).", "r²SCAN single point in our DFT code (129 atoms): 324 s on 16 vCPUs (AMD EPYC)."]}